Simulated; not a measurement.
{"formula": "YVO4", "space_group": "I4_1/amd", "property": "point defect", "of": {"defect": "Y vacancy"}, "method": {"name": "r²SCAN supercell at one k-point, searched from several starting structures in PBEsol, corrected for its size, and set against HSE06's band edges", "program": "VASP 6.6.1, with our DFT code for the band edges and the permittivity, and pydefect 0.10.1 for the correction", "known_error": "This sort of defect wasn't checked systematically, but donors' levels deeper than 0.1 eV were 0.4 eV from measured ones on average, and anion vacancies' 0.6 eV; formation energies were 0.5 eV off for Schottky and Frenkel pairs, nearly all in halides, and a like calculation of neutral oxygen vacancies was 0.8 eV off."}, "notes": ["Charges from +3 to −3 were calculated, in a supercell of 48 atoms whose images lie 9.5 Å apart. There, at one mean-value k-point, away from Γ, VASP relaxed 37 defect structures with PBEsol, and then, with r²SCAN, the best at each charge that the defect held. A relaxation stops, often at its first step in the second functional, once it is predicted to gain under 4 meV more in the first or 8 meV in the second, and that gain is counted. One that runs out of steps may have up to 50 meV left. The size correction (after Kumagai and Oba) uses a static permittivity of 9.3 to 14.9 by axis.", "Only the nearest neighbours are listed, so longer bonds may be left out.", "The remaining notes are on the crystal's structure and ground state.", "In our tests on thirteen oxides of pentavalent V, the gap in r²SCAN was from 13% narrower than the measured one to 30% wider, and more often wider."], "caution": "Some of these results are doubtful; see the notes after them.", "structure": {"origin_choice": 2, "cell": {"a": 7.129, "c": 6.284}, "sites": [["Y", "4a", 0, 0.75, 0.125], ["V", "4b", 0, 0.25, 0.375], ["O", "16h", 0, 0.066, 0.2014]], "relaxed_in": "r²SCAN", "starting_structure": "a measured one from the Crystallography Open Database"}, "values": {"stable_charges": null, "transition_levels": null, "formation_energy_with_fermi_level_at_valence_band_top_eV": null, "formation_energy_with_fermi_level_in_mid_gap_eV": null}, "ground_state": {"method": "r²SCAN", "program": "our DFT code", "energy_above_hull_meV_per_atom": 0, "magnetic_order": "none"}, "notes_on_the_results": {"notes": ["The band edges are HSE06's, by our DFT code, 4.5 eV apart. Aligned by the mean electrostatic potential, HSE06's valence-band top lies 0.69 eV below r²SCAN's, and its conduction-band bottom 0.50 eV above r²SCAN's, whose gap is 3.30 eV with the supercell's settings. Unless it is said below, a deep level stays put while those edges move, so its depth changes by that edge's shift.", "The defect's levels aren't settled, since the perfect crystal itself may gain by the distortion that the defect sets off.", "What follows is what came out all the same, and none of it is settled. As the Fermi level rises through the gap, the defect's charge goes from +1 to 0, then −2, then −3. (+1/0) lies 1.20 eV above the valence-band top and 3.29 eV below the conduction-band bottom. (0/−2) isn't settled: it comes out 1.68 eV above the valence-band top and 2.82 eV below the conduction-band bottom, but would move towards the trapped hole's level by as much as that one is too deep, divided by its change of charge. The crossing (0/−3) doesn't depend on that, and lies 1.84 eV above the valence-band top. (−2/−3) lies 2.16 eV above the valence-band top and 2.33 eV below the conduction-band bottom: its hole traps itself on and around one O (one with 1 V and 1 Y neighbours). That comes from the closed shell's own orbital, counted from the band edge, which avoids the self-interaction that spreads such a carrier. This level moves with that edge, so HSE06's shift is no part of its depth.", "At a charge of −3, its 8 nearest O (at first 2.30 to 2.43 Å away) move about 0.15 Å outwards. At a charge of 0, with one unpaired electron and 78% of the atoms' spin on two O, one O atom nearby moves 2.7 Å away from the site, and then has 1 V at 1.66 Å and 1 Y at 2.36 Å, while 2 other O atoms move 2.0 to 2.4 Å towards the site, and two O have formed a bond of 1.37 Å. At a charge of +1, one O atom nearby moves 2.7 Å away from the site, and then has 1 V at 1.67 Å and 1 Y at 2.36 Å, while 2 other O atoms move 2.0 to 2.4 Å towards the site, and 3 atoms have between them formed 2 O–O bonds of 1.46 Å. At a charge of −2 the defect has the trapped hole. 43% of its orbital is on one O, with 40% on another O nearby. The first O's bond to V, of 1.69 Å, lengthens by 0.02 Å, and its bond to Y, of 2.22 Å, lengthens by 0.10 Å.", "At a charge of −1 it can rearrange, but the best such structure that was found misses being stable by 0.16 eV where it comes nearest: one O atom nearby moves 1.0 Å, and then has 1 O at 1.45 Å, while one other O atom moves 0.7 Å.", "Formation energy, not settled: 4.98 eV with the Fermi level in mid-gap (4.99 eV at the valence-band top and −1.76 eV at the conduction-band bottom), under the conditions of growth that favour the defect most, with a chemical potential, counted from the element at 0 K, of −9.44 eV for Y, in equilibrium with O₂ gas at 1000 K and 1 bar and solid V₂O₅ from our own calculations. Under the conditions that favour it least, it costs 4.65 eV more. Where the energy is below zero, the defect would form until it had moved the Fermi level.", "At a charge of −2 the defect can capture an electron from the conduction-band bottom, which frees 2.33 eV. Its luminescence isn't settled, since its levels aren't, so these numbers are only for information. The atoms then move, by 1.7 amu^½ Å in mass-weighted distance, and give 0.58 eV to phonons, so the emission peaks at 1.74 eV. Of that relaxation, 0.22 eV is the correction for the cell's size, mostly for the ions' polarisation beyond it. The motion and its forces are only those within the cell. By the forces that set off that motion, the phonons' mean energy is 69 meV, and so the Huang–Rhys factor is 8.5. That makes the band 0.47 eV wide at half its height in the cold, and 0.51 eV at 300 K. The two states' parabolas cross 1.3 eV up, which is the classical barrier to capture without light. Any error in HSE06's gap passes into these energies.", "At a charge of +3 and −1 at least one starting structure didn't settle, or rearranged the whole cell, and is left out. At a charge of −1 or above, the vacancy's holes can bond the anions around it in many ways. So further starting structures brought those anions together, or moved one towards the empty site. The most promising new structures, if any, were also relaxed in r²SCAN, and count where it finds them clearly lower. A still lower one isn't ruled out.", "These further numbers aren't settled. A state at a charge of +2 isn't counted, since this method can't put a further, loosely held hole on the same footing as the trapped first one. If it is counted, then by r²SCAN's own states, at +3, +2, +1, 0, −1, −2 and −3, without the trapped one, (+2/+1) lies 0.52 eV above the valence-band top.", "The remaining notes are on the crystal's structure and ground state.", "Only estimates put some other structures of this formula higher, so one may still be lower. They rest on stored DFT results in our DFT code's r²SCAN and our DFT code's r²SCAN+rVV10, shifted by a fit to the scale of our DFT code's r²SCAN. Only the shift depends on structures that a learned potential relaxed."]}, "run_times": {"this_property": ["Our DFT code, r²SCAN single point (12 atoms, 4×4×4 k-mesh): 3 s on 4 vCPUs (Intel Xeon 6975P-C).", "Our DFT code, HSE06 single point with band energies (12 atoms, 32 k-points, bands at 1 k-point): 10 s on 16 vCPUs (AMD EPYC 9R45).", "Our DFT code, r²SCAN single point with band energies (12 atoms, 5×5×5 k-mesh, bands at 4 k-points): 7 s on 4 vCPUs (Intel Xeon 6975P-C).", "Our DFT code, r²SCAN DFPT Γ-point phonons, permittivity and Born charges with their ground state (12 atoms, 4×4×4 k-mesh, further k-points of its own for the field's response): 44 s on 4 vCPUs (Intel Xeon).", "pydefect, finite-size charge corrections, 48 runs: 2 to 4 s each on 4 vCPUs, summing to 1.9 min.", "Its runs, timed or not, include those on the perfect crystal, and any on an element, but not those behind its hull of competing phases."]}}